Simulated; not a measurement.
{"formula": "RbTlGeSeS2", "space_group": "C2/m", "property": "orbital make-up of the electronic states", "method": {"name": "r²SCAN+rVV10, with Löwdin's projections of the states", "program": "our DFT code", "known_error": "In our tests on 61 crystals, our DFT code and VASP agreed within 0.05 eV on a centre and 1 point on a share nine times in ten, but another choice of orbitals often changes a share by 10 to 60% of itself, and typically moves a centre by 0.1 eV, or by 0.3 for an early metal's d and 0.7 for a metal's p."}, "notes": ["Our DFT code projects the states on free atoms' orbitals, made orthogonal by Löwdin's method, and our own script averages over energy, so counts and shares are approximate.", "A shell's centre is the mean energy of the middle 80% of its filled states, over all its element's atoms, and its marks are the means around their 10% and 90% points. Its count includes its share of the bonds, so a formally empty shell has one too.", "Energies are from the valence-band top, and states are counted down to −17 eV. A shell may have gaps between its marks, so its centre is a mean and needn't be a level. Weight in a distant band can pull a mark far out, and the centre too.", "The shares of the highest filled and the lowest empty state are means over any states that are degenerate with them. Those within 0.3 eV can differ, since a flatter band nearby can outweigh that state.", "The rest of the states lies in shells that aren't named, such as most elements' outer s, or in no orbital, as between the atoms. Most metals' empty p shells aren't projected on, so their neighbours' counts and shares take in part of that weight.", "These states are calculated without spin–orbit coupling, which would split Rb 4p, Se 4p and Tl 6p.", "The remaining notes are on the crystal's structure and ground state.", "The gap in r²SCAN+rVV10 is typically 20 to 30% too narrow, by our tests."], "structure": {"cell": {"a": 13.052, "b": 6.784, "c": 9.639, "beta": 124.85}, "sites": [["Rb", "4i", 0.216, 0, 0.8412], ["Tl", "4i", 0.4038, 0, 0.6113], ["Ge", "4i", 0.116, 0, 0.1867], ["Se", "4i", 0.106, 0, 0.4176], ["S", "4g", 0, 0.2468, 0], ["S", "4i", 0.3036, 0, 0.245]], "relaxed_in": "r²SCAN+rVV10", "starting_structure": "a calculated one from the Open Quantum Materials Database"}, "values": {"filled_shells": {"Rb 4p": {"electrons_per_atom": 6.0, "centre_eV": -10.53, "lower_mark_eV": -10.6, "upper_mark_eV": -10.4}, "Tl 6s": {"electrons_per_atom": 1.9, "centre_eV": -4.05, "lower_mark_eV": -5.4, "upper_mark_eV": -0.5}, "Tl 6p": {"electrons_per_atom": 1.0, "centre_eV": null, "lower_mark_eV": null, "upper_mark_eV": -0.7}, "Ge 4s": {"electrons_per_atom": 1.2, "centre_eV": -9.85, "lower_mark_eV": -14.7, "upper_mark_eV": -6.4}, "Ge 4p": {"electrons_per_atom": 2.2, "centre_eV": null, "lower_mark_eV": null, "upper_mark_eV": -2.6}, "Se 4p": {"electrons_per_atom": 4.6, "centre_eV": -1.65, "lower_mark_eV": -4.7, "upper_mark_eV": -0.4}, "S 3p": {"electrons_per_atom": 4.7, "centre_eV": -2.34, "lower_mark_eV": -5.7, "upper_mark_eV": -0.9}}, "shares_within_0.3_eV_of_the_valence_band_top_percent": {"Se 4p": 59, "Tl 6s": 20, "S 3p": 12, "Tl 6p": 4, "Ge 4p": 1, "the rest": 3}, "shares_within_0.3_eV_of_the_conduction_band_bottom_percent": {"S 3p": 30, "Ge 4s": 26, "Tl 6p": 18, "Se 4p": 9, "Ge 4p": 5, "Tl 6s": 1, "the rest": 10}, "shares_of_the_highest_filled_state_percent": {"Se 4p": 58, "Tl 6s": 23, "S 3p": 13, "Tl 6p": 3, "Ge 4p": 1, "the rest": 2}, "shares_of_the_lowest_empty_state_percent": {"S 3p": 29, "Ge 4s": 26, "Tl 6p": 20, "Se 4p": 9, "Ge 4p": 6, "the rest": 10}}, "ground_state": {"method": "r²SCAN+rVV10", "program": "our DFT code", "energy_above_hull_meV_per_atom": 0, "magnetic_order": "none"}, "notes_on_the_results": {"notes": ["Part of Tl 6p lies far down, among the s bands, which pull its lower mark down to −12.7 eV, and can pull its centre too, which comes out at −3.60 eV, so neither is given as a value.", "Part of Ge 4p lies far down, among the s bands, which pull its lower mark down to −12.7 eV, and can pull its centre too, which comes out at −6.19 eV, so neither is given as a value.", "The highest energy at which Rb 4p holds most of the states is −10.57 eV, with no empty range between that and the next filled states."]}, "run_times": {"this_property": ["Our DFT code, r²SCAN+rVV10 single point with density of states (12 atoms, 5×5×5 k-mesh, 10×10×10 k-mesh for the density of states): 83 s on 16 vCPUs (Intel Xeon)."]}}